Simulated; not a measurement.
{"formula": "Ba2Pt4GeAs3", "space_group": "P-4m2", "property": "orbital make-up of the electronic states", "method": {"name": "r²SCAN, with Löwdin's projections of the states", "program": "our DFT code", "known_error": "In our tests on 61 crystals, our DFT code and VASP agreed within 0.05 eV on a centre and 1 point on a share nine times in ten, but another choice of orbitals often changes a share by 10 to 60% of itself, and typically moves a centre by 0.1 eV, or by 0.3 for an early metal's d and 0.7 for a metal's p."}, "notes": ["Our DFT code projects the states on free atoms' orbitals, made orthogonal by Löwdin's method, and our own script averages over energy, so counts and shares are approximate.", "A shell's centre is the mean energy of the middle 80% of its filled states, over all its element's atoms, and its marks are the means around their 10% and 90% points. Its count includes its share of the bonds, so a formally empty shell has one too.", "Energies are from the Fermi level, and states are counted down to −12 eV, or −17 for Ba 5p, Ge 4s, Ge 4p, As 4s and As 4p. A shell may have gaps between its marks, so its centre is a mean and needn't be a level. Weight in a distant band can pull a mark far out, and the centre too.", "Densities of states are of both spins, and are converged to about 5%, except beside narrow peaks and in dips. Those at the Fermi level are averaged over about 0.1 eV, so beside a steep edge they take in its tail.", "The rest of the states lies in shells that aren't named, such as most elements' outer s, or in no orbital, as between the atoms. Most metals' empty p shells aren't projected on, so their neighbours' counts and shares take in part of that weight.", "The empty d shell of Ba is projected on for the shares, and not for the counts.", "The d shell of Ba is wide enough to take in part of the neighbours' states, so its weight at the Fermi level can be too high.", "These states are calculated without spin–orbit coupling, which would split Ba 5p and Pt 5d."], "structure": {"cell": {"a": 4.553, "c": 10.141}, "sites": [["Ba", "2g", 0, 0.5, 0.2522], ["Pt", "1a", 0, 0, 0], ["Pt", "1b", 0.5, 0.5, 0], ["Pt", "2g", 0, 0.5, 0.6139], ["Ge", "1c", 0.5, 0.5, 0.5], ["As", "1d", 0, 0, 0.5], ["As", "2g", 0, 0.5, 0.877]], "relaxed_in": "r²SCAN", "starting_structure": "a calculated one from the Alexandria database"}, "values": {"filled_shells": {"Ba 5p": {"electrons_per_atom": 6.0, "centre_eV": -13.16, "lower_mark_eV": -13.7, "upper_mark_eV": -11.2}, "Pt 5d": {"electrons_per_atom": 9.1, "centre_eV": -3.47, "lower_mark_eV": -5.4, "upper_mark_eV": -1.5}, "Ge 4s": {"electrons_per_atom": 1.6, "centre_eV": -8.57, "lower_mark_eV": -10.6, "upper_mark_eV": -2.1}, "Ge 4p": {"electrons_per_atom": 2.9, "centre_eV": -3.4, "lower_mark_eV": null, "upper_mark_eV": -0.5}, "As 4s": {"electrons_per_atom": 1.7, "centre_eV": -11.55, "lower_mark_eV": -13.4, "upper_mark_eV": -5.0}, "As 4p": {"electrons_per_atom": 3.7, "centre_eV": -4.05, "lower_mark_eV": -6.4, "upper_mark_eV": -0.7}}, "states_at_the_fermi_level_per_eV_per_atom": 0.55, "mean_states_per_eV_per_atom_in_ranges_from_the_fermi_level": {"−1.5 to 0 eV": 0.54, "−0.3 to 0 eV": 0.54, "0 to 0.3 eV": 0.52, "0 to 1.5 eV": 0.36}, "shares_at_the_fermi_level_percent": {"Pt 5d": 33, "As 4p": 30, "Ba 5d": 18, "Ge 4p": 7, "As 4s": 3, "Ge 4s": 2, "the rest": 8}, "states_at_the_fermi_level_per_eV_per_atom_of_its_element": {"Ba 5d": 0.48, "Pt 5d": 0.45, "Ge 4s": 0.11, "Ge 4p": 0.36, "As 4s": 0.06, "As 4p": 0.54}}, "ground_state": {"method": "r²SCAN", "program": "our DFT code", "energy_above_hull_meV_per_atom": 90, "magnetic_order": "none"}, "notes_on_the_results": {"notes": ["Part of Ge 4p lies far down, among the s bands, which pull its lower mark down to −8.0 eV, so that isn't given as a value.", "Within 1.5 eV of the Fermi level the density of states, per eV and atom and averaged over about 0.1 eV, is highest (0.85) at −0.90 eV. It stays above half of that from −1.13 to +0.47 eV. Within 1.5 eV of the Fermi level it is lowest (0.24) at +0.90 eV."]}, "run_times": {"this_property": ["Our DFT code, r²SCAN single point with density of states, 2 runs (10 atoms, 256 k-points, 1,575-point k-mesh for the density of states): 56 to 58 s each on 16 vCPUs (Intel Xeon).", "Of these, the runs added for the analysis of the shells (methods run: r²SCAN) used 15 vCPU-minutes.", "Of these, the runs added for the analysis of the Fermi level (methods run: r²SCAN) used 15 vCPU-minutes.", "A calculation may also rest on runs that weren't added for it."]}}